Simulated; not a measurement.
{"material": "amorphous SiO₂/largely crystalline HfO₂ with an oxide layer of 75% Zr and 25% Gd", "family": "dipole layers between amorphous silica and largely crystalline hafnia", "design": {"dopant": "Gd", "codopant": "Zr", "share": 75}, "added_cations_1e14_per_cm2": {"Gd": 1.81, "Zr": 5.44}, "method": "Learned potentials made this structure. NEP89 quenched the two films, and PET-MAD relaxed them, and then, with every mass set to 25 u, melted the middle of the stack at 5000 K, held it at 3200 K for 4.5 ps, cooled it to 1400 K in 9 ps and then to 100 K, and relaxed it. r²SCAN in VASP at 420 eV (PAW, Γ point, dipole correction) then relaxed it for up to 12 steps, towards 0.12 eV/Å. Atoms tagged 0 stayed where the potentials put them, and those tagged 2 moved as one body. A threshold shift is the vacuum step of a blank, which is the same stack with a layer of HfO₂, less this stack's. The learned potential is poor for open 4f shells, so it melted Y in place of Gd, and only the DFT relaxation tells the two apart. There Gd is trivalent, with its 4f electrons held in the core, so their levels are left out of the gap. Our DFT code has no PAW file of Eu, Gd or Yb with 4f in the core, so VASP calculated these cells. The undoped ones are our DFT code's.", "check_against_measurements": "This method missed its check: for six elements, differences between mean shifts were 0.32 V off, where 0.25 was allowed and predicting no change gives 0.44. That supports a large change's direction, and not its size. The other quantities are unchecked. Measured with Gd alone, in other stacks: about −0.35 V from a cap of unknown dose, though +0.11 V without the gate's silicon overlayer (Caraveo-Frescas et al., Applied Physics Letters, 2012). No measured shift was compared for Zr.", "limits": "There is no silicon channel, gate metal or fixed charge, and the layer was put at the interface by hand. The potentials have no explicit long-range electrostatics. PET-MAD's energies favour large dipoles more than r²SCAN's do, so it probably exaggerates differences between layers. The slab's free faces can set its gap. The melt's height is fixed by an assumed volume for each oxide, which the added thickness mostly repeats.", "note": "This is one small glass. Its step scatters from glass to glass by 0.6 to 1.2 V, depending on the layer, so only the mean of many is a prediction. A state's shares are of its weight inside VASP's PAW spheres, and another division would give other shares.", "zero_of_the_shifts": "The blank only adds HfO₂ to HfO₂, which should shift nothing, yet its vacuum step lies 0.26 ± 0.05 V from that of the stack with no layer, for an unknown cause. So the zero of these shifts is unsure by about that much, and those from the blank were mostly more negative than the measured ones. This layer's mean shift is negative from the blank and positive from the stack with no layer, so the calculation doesn't show which way it moves a threshold.", "threshold_shift_of_all_cells_V": {"mean": -0.094, "standard_error": 0.072, "cells": 128, "mean_from_the_stack_with_no_layer": 0.171}, "r2SCAN": {"vacuum_step_hafnia_less_silica_eV": -0.856, "slab_gap_eV": 4.331, "highest_filled_state_shares": {"Si": 0.01, "O": 0.94, "Hf": 0.04, "Zr": 0.01, "Gd": 0.01}, "lowest_empty_state_shares": {"Si": 0.0, "O": 0.14, "Hf": 0.85, "Zr": 0.01, "Gd": 0.0}, "threshold_shift_V": -1.061, "largest_force_left_eV_per_angstrom": 0.151, "dopants": {"Gd": {"effective_coordination_number": 4.55, "oxygen_bond_angstrom": 2.236, "share_of_its_oxygens_on_Si": 0.64, "share_of_its_oxygens_on_Hf": 0.27}, "Zr": {"effective_coordination_number": 5.42, "oxygen_bond_angstrom": 2.08, "share_of_its_oxygens_on_Si": 0.32, "share_of_its_oxygens_on_Hf": 0.52}}, "Si_O_Si_bridges": 43, "oxygens_on_one_Si": 10, "O_O_bonds": 0}, "structure_from_the_learned_potentials": {"cell_angstrom": [10.5, 10.5, 29.0], "elements": "Si Si O O Si O Si O O O O O Si O O O Si O O O O Si O O Si O O O O O Si O O O O O O Si O O Si O O O Si O O O O O O Si O Si O O O Si O Si Si O Si Si Si Si Si O Si O Si O O O O Hf O Hf O O Hf O O Hf Hf Hf O Hf Hf O Hf O O O O O O O O Hf Hf O O O Hf Hf O Hf O O O O O Hf O O Hf Hf O O O Hf O O O O O Hf O O O Hf Hf O O O O Hf Hf Hf O O O O O Zr O Zr Zr O Zr O Gd O Zr O Gd Zr O O O O O O O O O", "tags": "11101100101010010100111100111001100011101110011100100000011110100000011022212222111112112111122221212221221222112112221111211121112221221121212111111111111111111111111", "positions_angstrom": [[5.957, 6.536, 12.301], [0.483, 3.974, 14.437], [7.216, 6.539, 11.182], [8.092, 8.083, 7.692], [0.044, 2.095, 8.832], [5.423, 9.883, 14.326], [3.524, 4.917, 7.718], [3.116, 3.634, 6.773], [1.51, 9.427, 9.67], [4.098, 6.416, 5.226], [3.546, 1.478, 13.265], [0.769, 2.7, 5.797], [10.427, 9.684, 9.833], [2.774, 8.664, 6.196], [2.64, 6.227, 7.359], [7.467, 1.358, 9.802], [5.498, 5.743, 5.858], [1.444, 2.178, 18.012], [1.29, 6.825, 5.27], [4.812, 10.078, 5.79], [3.773, 8.35, 10.255], [4.743, 3.582, 9.94], [0.065, 3.648, 12.862], [3.529, 0.411, 10.79], [6.309, 0.128, 5.984], [5.06, 5.32, 7.364], [5.382, 8.078, 12.379], [4.548, 6.031, 11.599], [3.626, 4.538, 9.257], [6.863, 2.955, 7.427], [2.055, 2.389, 6.753], [5.146, 2.258, 9.058], [2.609, 7.674, 12.58], [10.346, 6.828, 7.611], [1.585, 2.335, 8.311], [8.13, 5.674, 8.705], [10.136, 0.484, 8.828], [7.28, 1.295, 11.438], [5.766, 1.61, 11.83], [6.619, 6.899, 5.802], [9.609, 3.267, 11.604], [10.438, 2.65, 10.351], [7.923, 9.113, 14.325], [3.594, 10.123, 8.225], [2.75, 7.057, 5.965], [8.83, 4.577, 11.007], [6.232, 4.307, 10.172], [7.393, 10.379, 12.315], [6.418, 1.572, 5.225], [9.166, 7.465, 5.37], [8.422, 2.255, 12.064], [3.431, 10.082, 6.619], [10.021, 4.987, 5.86], [7.791, 7.989, 6.085], [2.642, 0.963, 6.255], [6.151, 4.342, 5.251], [6.517, 0.387, 7.569], [3.922, 7.594, 11.682], [9.573, 8.116, 9.735], [3.106, 9.747, 9.737], [4.121, 1.569, 11.8], [9.66, 3.036, 7.78], [7.567, 5.213, 10.223], [9.029, 7.041, 8.531], [10.364, 6.546, 6.0], [6.956, 3.012, 5.794], [6.589, 1.735, 8.454], [8.534, 3.008, 5.398], [9.867, 3.431, 6.205], [1.067, 5.511, 14.615], [6.905, 10.327, 13.978], [7.341, 9.453, 5.532], [5.982, 7.366, 23.769], [8.374, 9.115, 21.762], [3.174, 0.365, 23.716], [5.651, 3.816, 17.846], [5.653, 2.116, 21.958], [9.791, 0.362, 22.247], [5.981, 0.366, 23.769], [3.124, 9.117, 21.76], [0.267, 7.339, 18.302], [9.715, 3.478, 15.343], [1.699, 3.897, 19.934], [2.895, 2.177, 19.669], [0.265, 3.873, 18.533], [7.125, 9.115, 23.346], [1.772, 7.245, 19.672], [8.047, 2.114, 19.647], [4.54, 7.366, 22.242], [4.309, 3.766, 16.063], [2.766, 9.127, 19.619], [0.552, 7.706, 16.282], [6.989, 0.415, 19.916], [5.653, 5.615, 21.957], [3.124, 2.117, 21.76], [0.732, 0.362, 23.773], [3.124, 5.619, 21.76], [1.772, 0.467, 19.858], [8.422, 3.867, 23.721], [8.121, 5.619, 19.622], [1.877, 5.613, 23.347], [5.981, 3.867, 23.771], [0.402, 9.114, 21.959], [4.228, 5.54, 17.989], [7.127, 5.615, 23.348], [1.877, 2.113, 23.347], [9.484, 3.845, 20.148], [7.126, 2.115, 23.348], [0.732, 3.864, 23.775], [3.172, 3.866, 23.715], [6.992, 7.337, 19.892], [4.278, 7.291, 20.093], [8.374, 2.117, 21.763], [5.525, 7.357, 18.416], [8.526, 6.938, 15.799], [3.174, 7.366, 23.718], [9.789, 7.363, 22.248], [4.541, 3.867, 22.243], [4.364, 2.245, 18.3], [1.615, 5.327, 17.772], [6.776, 5.749, 17.936], [3.003, 5.541, 19.647], [0.402, 5.614, 21.96], [9.595, 5.566, 18.224], [5.668, 7.416, 16.278], [1.243, 9.243, 18.23], [0.401, 2.114, 21.962], [5.464, 0.38, 18.388], [4.236, 3.934, 20.157], [4.254, 0.263, 20.03], [0.733, 7.363, 23.772], [1.878, 9.112, 23.346], [9.79, 3.863, 22.248], [9.223, 8.734, 17.959], [8.423, 7.366, 23.722], [8.423, 0.364, 23.72], [6.964, 3.827, 19.539], [8.071, 9.087, 19.624], [4.541, 0.367, 22.244], [0.258, 0.487, 18.29], [5.652, 9.116, 21.957], [9.522, 0.362, 19.907], [8.374, 5.618, 21.762], [6.568, 9.154, 18.172], [4.003, 8.827, 18.0], [6.941, 5.959, 15.697], [9.65, 0.354, 16.428], [8.338, 2.212, 16.145], [1.647, 7.69, 14.385], [1.814, 3.269, 15.122], [4.316, 8.962, 15.774], [3.271, 6.858, 15.44], [3.478, 1.802, 15.305], [9.963, 10.042, 11.309], [2.779, 5.078, 16.096], [6.866, 1.849, 17.777], [8.857, 8.588, 12.302], [9.397, 8.776, 15.792], [9.528, 7.388, 20.097], [4.562, 0.347, 16.552], [9.37, 2.377, 18.062], [2.553, 9.394, 15.014], [7.359, 1.188, 14.729], [6.491, 5.931, 13.676], [7.035, 3.897, 16.238], [10.321, 8.414, 13.858], [3.882, 3.061, 11.195]]}, "structure_after_r2SCAN": {"cell_angstrom": [10.5, 10.5, 29.0], "elements": "Si Si O O Si O Si O O O O O Si O O O Si O O O O Si O O Si O O O O O Si O O O O O O Si O O Si O O O Si O O O O O O Si O Si O O O Si O Si Si O Si Si Si Si Si O Si O Si O O O O Hf O Hf O O Hf O O Hf Hf Hf O Hf Hf O Hf O O O O O O O O Hf Hf O O O Hf Hf O Hf O O O O O Hf O O Hf Hf O O O Hf O O O O O Hf O O O Hf Hf O O O O Hf Hf Hf O O O O O Zr O Zr Zr O Zr O Gd O Zr O Gd Zr O O O O O O O O O", "tags": "11101100101010010100111100111001100011101110011100100000011110100000011022212222111112112111122221212221221222112112221111211121112221221121212111111111111111111111111", "positions_angstrom": [[5.822, 6.261, 12.142], [0.45, 3.781, 14.317], [7.154, 6.462, 11.108], [8.092, 8.083, 7.692], [0.042, 2.051, 8.785], [5.266, 9.722, 13.945], [3.524, 4.917, 7.718], [3.116, 3.634, 6.773], [1.524, 9.387, 9.669], [4.098, 6.416, 5.226], [3.49, 1.374, 13.241], [0.769, 2.7, 5.797], [10.449, 9.689, 9.785], [2.774, 8.664, 6.196], [2.64, 6.227, 7.359], [7.492, 1.361, 9.757], [5.498, 5.743, 5.858], [1.422, 1.739, 17.489], [1.29, 6.825, 5.27], [4.812, 10.078, 5.79], [3.831, 8.299, 10.161], [4.706, 3.527, 9.929], [-0.008, 3.465, 12.781], [3.527, 0.353, 10.775], [6.309, 0.128, 5.984], [5.06, 5.32, 7.364], [5.172, 7.741, 12.433], [4.481, 5.849, 11.265], [3.585, 4.464, 9.23], [6.863, 2.955, 7.427], [2.055, 2.389, 6.753], [5.125, 2.21, 9.037], [2.411, 7.372, 12.236], [10.346, 6.828, 7.611], [1.585, 2.335, 8.311], [8.13, 5.674, 8.705], [10.176, 0.433, 8.712], [7.234, 1.203, 11.369], [5.741, 1.544, 11.795], [6.619, 6.899, 5.802], [9.535, 3.13, 11.538], [10.391, 2.53, 10.311], [7.729, 8.793, 14.017], [3.594, 10.123, 8.225], [2.75, 7.057, 5.965], [8.784, 4.461, 10.953], [6.221, 4.222, 10.115], [7.289, 10.19, 12.039], [6.418, 1.572, 5.225], [9.166, 7.465, 5.37], [8.361, 2.137, 12.045], [3.431, 10.082, 6.619], [10.021, 4.987, 5.86], [7.791, 7.989, 6.085], [2.642, 0.963, 6.255], [6.151, 4.342, 5.251], [6.517, 0.387, 7.569], [3.812, 7.371, 11.494], [9.6, 8.092, 9.702], [3.123, 9.701, 9.722], [4.096, 1.503, 11.801], [9.66, 3.036, 7.78], [7.546, 5.134, 10.169], [9.029, 7.041, 8.531], [10.364, 6.546, 6.0], [6.956, 3.012, 5.794], [6.589, 1.735, 8.454], [8.534, 3.008, 5.398], [9.867, 3.431, 6.205], [1.011, 5.308, 14.383], [6.774, 10.062, 13.678], [7.341, 9.453, 5.532], [5.884, 6.94, 23.296], [8.276, 8.689, 21.289], [3.076, -0.061, 23.243], [5.562, 3.424, 17.498], [5.555, 1.69, 21.485], [9.693, -0.064, 21.774], [5.884, -0.06, 23.296], [3.027, 8.691, 21.286], [0.166, 6.912, 17.897], [9.775, 3.237, 15.324], [1.613, 3.47, 19.404], [2.801, 1.771, 19.2], [0.173, 3.482, 18.001], [7.028, 8.689, 22.873], [1.666, 6.834, 19.276], [7.997, 1.702, 19.241], [4.442, 6.94, 21.769], [4.338, 3.473, 15.738], [2.667, 8.692, 19.166], [0.439, 7.38, 15.925], [6.933, 0.012, 19.527], [5.555, 5.189, 21.484], [3.026, 1.691, 21.287], [0.634, -0.064, 23.299], [3.026, 5.193, 21.287], [1.699, 0.082, 19.394], [8.324, 3.441, 23.248], [8.027, 5.206, 19.19], [1.78, 5.187, 22.874], [5.884, 3.441, 23.298], [0.305, 8.688, 21.486], [4.1, 5.201, 17.575], [7.029, 5.189, 22.874], [1.779, 1.688, 22.874], [9.438, 3.432, 19.675], [7.029, 1.689, 22.874], [0.634, 3.438, 23.302], [3.075, 3.44, 23.242], [6.898, 6.916, 19.462], [4.171, 6.883, 19.664], [8.276, 1.691, 21.29], [5.412, 6.968, 18.006], [8.47, 6.491, 15.272], [3.076, 6.94, 23.245], [9.692, 6.937, 21.774], [4.443, 3.441, 21.77], [4.249, 1.827, 17.798], [1.509, 5.023, 17.369], [6.633, 5.33, 17.559], [2.869, 5.15, 19.21], [0.304, 5.188, 21.487], [9.478, 5.15, 17.783], [5.649, 7.048, 15.892], [1.084, 8.813, 17.885], [0.304, 1.688, 21.489], [5.444, 0.019, 18.032], [4.164, 3.523, 19.651], [4.161, -0.142, 19.586], [0.636, 6.938, 23.299], [1.781, 8.686, 22.873], [9.692, 3.437, 21.775], [9.049, 8.243, 17.538], [8.325, 6.94, 23.249], [8.325, -0.062, 23.247], [6.915, 3.412, 19.144], [7.963, 8.656, 19.203], [4.444, -0.059, 21.771], [0.195, 0.092, 17.893], [5.554, 8.69, 21.483], [9.444, -0.078, 19.484], [8.276, 5.192, 21.289], [6.426, 8.76, 17.818], [3.829, 8.31, 17.546], [6.875, 5.519, 15.353], [9.576, -0.066, 16.071], [8.296, 1.854, 15.835], [1.531, 7.432, 14.1], [1.808, 3.096, 14.924], [4.28, 8.574, 15.342], [3.256, 6.593, 14.995], [3.315, 1.453, 15.327], [9.893, 10.052, 11.217], [2.822, 4.835, 15.758], [6.811, 1.471, 17.417], [8.767, 8.406, 11.996], [9.239, 8.398, 15.434], [9.43, 6.954, 19.66], [4.582, -0.136, 16.248], [9.345, 1.909, 17.702], [2.471, 9.106, 14.724], [7.317, 0.883, 14.425], [6.296, 5.402, 13.385], [7.029, 3.491, 15.93], [10.216, 8.171, 13.544], [3.87, 3.001, 11.194]]}, "run_times": ["melt and quench of 2 cells with the learned potential PET-MAD, 64 runs (167 atoms): 2,199 to 8,080 s each on 4 vCPUs (AMD EPYC, Intel Xeon).", "r²SCAN relaxation in VASP, 128 runs (167 atoms): 835 to 5,429 s each on 16 vCPUs (AMD EPYC, Intel Xeon).", "HSE06 single point in VASP, 4 runs (167 atoms): 1,705 to 3,071 s each on 16 vCPUs (AMD EPYC, Intel Xeon)."]}